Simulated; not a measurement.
{"formula": "RbAu2SbSe4", "space_group": "I222", "property": "spin–orbit splittings at the band edges", "method": {"name": "r²SCAN with spin–orbit coupling", "program": "dft", "known_error": "In our tests on 11 semiconductors with no atom heavier than tellurium, r²SCAN's split-off energies were typically 5% under the measured ones (in Carrier and Wei, arXiv:cond-mat/0403409), while its gaps are usually too narrow, and its spin splittings have had only one test against measurement (Sakano et al., arXiv:1205.3005)."}, "notes": ["The bands, and so the gap, were made self-consistent with spin–orbit coupling, with no atom moved.", "Coordinates of k are in the reciprocal axes of the conventional cell.", "The remaining notes are on the crystal's structure and ground state.", "Without spin–orbit coupling, a narrow gap in r²SCAN+rVV10 of a compound of Sb, Te, Hg or Tl can be too wide as well as too narrow."], "structure": {"cell": {"a": 6.656, "b": 8.327, "c": 8.848}, "sites": [["Rb", "2a", 0, 0, 0], ["Au", "4j", 0, 0.5, 0.1707], ["Sb", "2c", 0, 0, 0.5], ["Se", "8k", 0.211, 0.1787, 0.333]], "relaxed_in": "r²SCAN+rVV10", "starting_structure": "a calculated one from the Alexandria database"}, "values": {"r²SCAN_gap_without_the_coupling_eV": 0.79, "r²SCAN_gap_with_the_coupling_eV": 0.75, "valence_top_at": "near k = (0.08, 0, 1)", "conduction_bottom_at": "near k = (0.02, 0, 0.99)", "valence_spin_splitting_meV": 45, "valence_spin_splitting_coefficient_α_eV_Å": 0.3, "conduction_spin_splitting_meV": 7, "conduction_spin_splitting_coefficient_α_eV_Å": 0.18}, "ground_state": {"method": "r²SCAN+rVV10", "program": "dft", "energy_above_hull_meV_per_atom": 63, "magnetic_order": "none"}, "notes_on_the_results": {"notes": ["Without the coupling, neither edge is a threefold level that lies clear of the other bands, so no split-off energy is given.", "Spins at the valence edge: the band's two branches lie 45 meV apart. The edge lies 0.079 Å⁻¹ from the zone-boundary point k = (0, 0, 1), where time reversal makes them meet, and 13 meV higher than the band there. Near that point they part by 2αk, with a linear coefficient α of 0.30 eV Å along [1 0 0], 0.25 along [0 1 0], and 0.17 at right angles to both. The spins point towards the point or away from it, in a radial pattern, one way where k lies along [0 1 0] and the other way where it lies across that. Their component along any one axis makes up at most 49% of their squared length, with each direction of k weighted by its splitting squared. Rashba's pattern makes up 0% of the spins' squared length, with the same weights.", "Spins at the conduction edge: the band's two branches lie 7.3 meV apart. The edge lies 0.020 Å⁻¹ from the zone-boundary point k = (0, 0, 1), where time reversal makes them meet, and 1.2 meV lower than the band there. Near that point they part by 2αk, with a linear coefficient α of 0.18 eV Å along [1 0 0], 0.11 along [0 0 1], and next to nothing at right angles to both. The spins turn the opposite way to k as k goes round the point, in Dresselhaus's pattern. Their component along any one axis makes up at most 73% of their squared length, with each direction of k weighted by its splitting squared. Rashba's pattern makes up 0% of the spins' squared length, with the same weights."]}, "run_times": {"this_property": ["r²SCAN single point, 2 runs (8 atoms): 17 s (45 k-points) and 40 s (192 k-points) on 4 vCPUs (Intel Xeon).", "r²SCAN single point with band energies (8 atoms, 96 k-points, bands at 107 k-points): 27 s on 16 vCPUs (Intel Xeon).", "r²SCAN single point with band energies (8 atoms, 96 k-points, bands at 4 k-points): 28 s on 4 vCPUs (Intel Xeon).", "r²SCAN+SOC single point with band energies (8 atoms, 72 k-points, with a search for the band edges over many further k-points): 20 s on 16 vCPUs (AMD EPYC).", "Together these used 18 vCPU-minutes."]}}